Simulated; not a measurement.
{"series": "on hydroxylated monoclinic HfO₂(001), with 7.6 bridging OH per nm²: first MCl₄ binds at O–H and loses Cl as HCl; and in this step the grafted group loses Cl as HCl to another O–H", "what_changes": "the central atom M", "about": "These values are gathered from the members' own records, and the series may have further members that aren't given here. A pair of members is compared in the methods that have both. The methods disagree on it if two put it in opposite orders, each by more than any stated margin, and it's otherwise too close to tell if one is within that margin. Signs are counted likewise. A percentage is null where the mean size is within the margin. Agreement between methods doesn't show that they're right.", "quantities": [{"quantity": "the largest rise on the whole way from the reactants to the products, any desorption included, in eV", "methods_and_checks": ["Plane-wave PAW DFT on slabs in VASP 6.6.1, with no zero-point terms. A learned potential proposed the structures, r²SCAN+rVV10 converged them, and any other method is a single point on those. This sort of step missed our check against measurements. Against 4 measured apparent activation energies, of silanes with silica's OH and of water with Al–CH₃, with zero-point terms added, r²SCAN+rVV10 was off by 0.27 eV on average (31% of their mean size), and too low in 2. On the same structures the error was 0.26 eV (30%) in HSE06-D3(BJ), 0.28 eV (33%) in rev-vdW-DF2, 0.48 eV (56%) in RPBE. Of 5 differences over 0.3 eV between those cases, r²SCAN+rVV10 had the right sign in 3, and was off by 0.45 eV (55%) on average. One reference was measured in supercritical CO₂, and one is our slope through two measured rates. No barrier of a metal precursor, or on a nitride, was checked. As a rough test of energies, one molecule's ligand exchanges in r²SCAN+rVV10 released this share of a whole cycle's measured heat, which includes the film's condensation: 72% for Al₂O₃. These checks, and any counts of repeated searches, are from calculations in our DFT code, another code. On our DFT code's structures for 81 cases, VASP's barriers and energies differed from that code's by a mean 0.016 eV in r²SCAN+rVV10 (1.4% of their mean size), by 0.009 eV or less in HSE06-D3(BJ) and RPBE (under 1%), and by 0.031 eV in rev-vdW-DF2 (3%). In the 38 quickest of 64 cases that were repeated whole, r²SCAN+rVV10's values differed by a median 0.013 eV (1%). But three of those searches ended with another path or site, and had values up to fourfold, or 1.5 eV, apart. RPBE has no dispersion term, so can put a state that dispersion binds, as it does a large adsorbed molecule, far too high. The methods' agreement is therefore also counted without it."], "members": [{"member": "Si", "note": "Its own record lists a doubt.", "r²SCAN+rVV10": 1.11, "HSE06-D3(BJ)": 1.1, "rev-vdW-DF2": 0.93, "RPBE": 0.86}, {"member": "Ti", "note": "No saddle was found. Its own record lists a doubt. Its largest rise ends at a product far above its lowest.", "r²SCAN+rVV10": 2.18, "HSE06-D3(BJ)": 2.15, "rev-vdW-DF2": 1.97, "RPBE": 1.34}, {"member": "Zr", "note": "Its own record lists a doubt. Its step draws two distant sites together, and its energies may be far lower at a closer pair.", "r²SCAN+rVV10": 1.95, "HSE06-D3(BJ)": 1.88, "rev-vdW-DF2": 1.68, "RPBE": 0.97}], "agreement": {"margin": 0.03, "all methods but RPBE": {"on_each_member's_sign": {"agree": 3, "disagree": 0}, "on_each_pair's_order": {"agree": 3, "disagree": 0}}, "all methods": {"on_each_member's_sign": {"agree": 3, "disagree": 0}, "on_each_pair's_order": {"agree": 3, "disagree": 0}}, "HSE06-D3(BJ) against r²SCAN+rVV10": {"on_each_member's_sign": {"agree": 3, "disagree": 0}, "on_each_pair's_order": {"agree": 3, "disagree": 0}, "mean_difference": -0.0367, "mean_absolute_difference_as_percent_of_the_mean_size": 2.1, "mean_absolute_difference_in_changes_between_members_as_percent_of_their_mean_size": 5.6}, "rev-vdW-DF2 against r²SCAN+rVV10": {"on_each_member's_sign": {"agree": 3, "disagree": 0}, "on_each_pair's_order": {"agree": 3, "disagree": 0}, "mean_difference": -0.22, "mean_absolute_difference_as_percent_of_the_mean_size": 12.6, "mean_absolute_difference_in_changes_between_members_as_percent_of_their_mean_size": 8.4}, "RPBE against r²SCAN+rVV10": {"on_each_member's_sign": {"agree": 3, "disagree": 0}, "on_each_pair's_order": {"agree": 3, "disagree": 0}, "mean_difference": -0.69, "mean_absolute_difference_as_percent_of_the_mean_size": 39.5, "mean_absolute_difference_in_changes_between_members_as_percent_of_their_mean_size": 68.2}}}, {"quantity": "the reaction energy, in eV", "methods_and_checks": ["Plane-wave PAW DFT on slabs in VASP 6.6.1, with no zero-point terms. A learned potential proposed the structures, r²SCAN+rVV10 converged them, and any other method is a single point on those. This sort of step missed our check against measurements. Against 4 measured apparent activation energies, of silanes with silica's OH and of water with Al–CH₃, with zero-point terms added, r²SCAN+rVV10 was off by 0.27 eV on average (31% of their mean size), and too low in 2. On the same structures the error was 0.26 eV (30%) in HSE06-D3(BJ), 0.28 eV (33%) in rev-vdW-DF2, 0.48 eV (56%) in RPBE. Of 5 differences over 0.3 eV between those cases, r²SCAN+rVV10 had the right sign in 3, and was off by 0.45 eV (55%) on average. One reference was measured in supercritical CO₂, and one is our slope through two measured rates. No barrier of a metal precursor, or on a nitride, was checked. As a rough test of energies, one molecule's ligand exchanges in r²SCAN+rVV10 released this share of a whole cycle's measured heat, which includes the film's condensation: 72% for Al₂O₃. These checks, and any counts of repeated searches, are from calculations in our DFT code, another code. On our DFT code's structures for 81 cases, VASP's barriers and energies differed from that code's by a mean 0.016 eV in r²SCAN+rVV10 (1.4% of their mean size), by 0.009 eV or less in HSE06-D3(BJ) and RPBE (under 1%), and by 0.031 eV in rev-vdW-DF2 (3%). In the 38 quickest of 64 cases that were repeated whole, r²SCAN+rVV10's values differed by a median 0.013 eV (1%). But three of those searches ended with another path or site, and had values up to fourfold, or 1.5 eV, apart. RPBE has no dispersion term, so can put a state that dispersion binds, as it does a large adsorbed molecule, far too high. The methods' agreement is therefore also counted without it."], "members": [{"member": "Si", "note": "Its own record lists a doubt.", "r²SCAN+rVV10": 0.38, "HSE06-D3(BJ)": 0.37, "rev-vdW-DF2": 0.35, "RPBE": -0.23}, {"member": "Ti", "note": "Its own record lists a doubt. Its largest rise ends at a product far above its lowest.", "r²SCAN+rVV10": 0.92, "HSE06-D3(BJ)": 0.87, "rev-vdW-DF2": 0.79, "RPBE": 0.25}, {"member": "Zr", "note": "Its own record lists a doubt. Its step draws two distant sites together, and its energies may be far lower at a closer pair. In RPBE another of its products lies lower.", "r²SCAN+rVV10": 1.53, "HSE06-D3(BJ)": 1.5, "rev-vdW-DF2": 1.37, "RPBE": 0.84}], "agreement": {"margin": 0.03, "all methods but RPBE": {"on_each_member's_sign": {"agree": 3, "disagree": 0}, "on_each_pair's_order": {"agree": 3, "disagree": 0}}, "all methods": {"on_each_member's_sign": {"agree": 2, "disagree": 1}, "on_each_pair's_order": {"agree": 3, "disagree": 0}}, "HSE06-D3(BJ) against r²SCAN+rVV10": {"on_each_member's_sign": {"agree": 3, "disagree": 0}, "on_each_pair's_order": {"agree": 3, "disagree": 0}, "mean_difference": -0.03, "mean_absolute_difference_as_percent_of_the_mean_size": 3.2, "mean_absolute_difference_in_changes_between_members_as_percent_of_their_mean_size": 3.5}, "rev-vdW-DF2 against r²SCAN+rVV10": {"on_each_member's_sign": {"agree": 3, "disagree": 0}, "on_each_pair's_order": {"agree": 3, "disagree": 0}, "mean_difference": -0.107, "mean_absolute_difference_as_percent_of_the_mean_size": 11.3, "mean_absolute_difference_in_changes_between_members_as_percent_of_their_mean_size": 11.3}, "RPBE against r²SCAN+rVV10": {"on_each_member's_sign": {"agree": 2, "disagree": 1}, "on_each_pair's_order": {"agree": 3, "disagree": 0}, "mean_difference": -0.657, "mean_absolute_difference_as_percent_of_the_mean_size": 69.6, "mean_absolute_difference_in_changes_between_members_as_percent_of_their_mean_size": 7.0}}}]}